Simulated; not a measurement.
{"material": "amorphous SiO₂/largely crystalline HfO₂ with an oxide layer of U", "family": "dipole layers between amorphous silica and largely crystalline hafnia", "design": {"dopant": "U", "codopant": null, "share": 50}, "added_cations_1e14_per_cm2": {"U": 7.26}, "method": "Learned potentials made this structure. NEP89 quenched the two films, and PET-MAD relaxed them, and then, with every mass set to 25 u, melted the middle of the stack at 5000 K, held it at 3200 K for 4.5 ps, cooled it to 1400 K in 9 ps and then to 100 K, and relaxed it. r²SCAN at 500 eV (PAW, Γ point, dipole correction) then relaxed it for up to 12 steps, towards 0.12 eV/Å. Atoms tagged 0 stayed where the potentials put them, and those tagged 2 moved as one body. The undoped stacks' and crystalline oxides' values were calculated beforehand in the DFT code, with the same PAW files. A threshold shift is the vacuum step of a blank, which is the same stack with a layer of HfO₂, less this stack's.", "check_against_measurements": "This method missed its check: for six elements, differences between mean shifts were 0.32 V off, where 0.25 was allowed and predicting no change gives 0.44. That supports a large change's direction, and not its size. The other quantities are unchecked. No measured shift was compared for U.", "limits": "There is no silicon channel, gate metal or fixed charge, and the layer was put at the interface by hand. The potentials have no explicit long-range electrostatics. PET-MAD's energies favour large dipoles more than r²SCAN's do, so it probably exaggerates differences between layers. The slab's free faces can set its gap. The melt's height is fixed by an assumed volume for each oxide, which the added thickness mostly repeats.", "note": "This is one small glass. Its step scatters from glass to glass by 0.6 to 1.2 V, depending on the layer, so only the mean of many is a prediction. A state's shares are as the DFT code divides it among the atoms, and another division would give other shares.", "zero_of_the_shifts": "The blank only adds HfO₂ to HfO₂, which should shift nothing, yet its vacuum step lies 0.26 ± 0.05 V from that of the stack with no layer, for an unknown cause. So the zero of these shifts is unsure by about that much, and those from the blank were mostly more negative than the measured ones.", "threshold_shift_of_all_cells_V": {"mean": -0.264, "standard_error": 0.067, "cells": 119, "mean_from_the_stack_with_no_layer": -0.005}, "r2SCAN": {"vacuum_step_hafnia_less_silica_eV": -1.428, "slab_gap_eV": 1.516, "highest_filled_state_shares": {"O": 0.73, "Si": 0.0, "Hf": 0.01, "U": 0.26}, "lowest_empty_state_shares": {"O": 0.11, "Si": 0.0, "Hf": 0.01, "U": 0.88}, "threshold_shift_V": 0.039, "largest_force_left_eV_per_angstrom": 0.52, "dopants": {"U": {"effective_coordination_number": 4.15, "oxygen_bond_angstrom": 1.981, "share_of_its_oxygens_on_Si": 0.03, "share_of_its_oxygens_on_Hf": 0.69}}, "Si_O_Si_bridges": 47, "oxygens_on_one_Si": 2, "O_O_bonds": 0}, "structure_from_the_learned_potentials": {"cell_angstrom": [10.5, 10.5, 30.0], "elements": "O O O Si O O Si Si O O O O O O Si O O Si Si O O O Si O O Si Si Si Si O O O Si Si O O O O O O O O O Si O Si O O O O O O Si Si Si O Si O Si O Si O O Si O Si Si O O O O O O O Hf O O O Hf O O O Hf O O O O Hf Hf Hf O Hf Hf Hf O Hf Hf O Hf O Hf Hf O O O Hf Hf O O O O O Hf O O O Hf O O O Hf Hf O Hf O Hf Hf O O O O O O O O O Hf O O O O O O O O O O U O O O O U U O O U O O O O O O U U O U O O O O O O U O O", "tags": "00101011101100111000011000001111010101111000110011001100011111110000110021212221121112122211212111211121221221111212221222212111111222112222121211111111111111111111111111111111", "positions_angstrom": [[1.993, 1.491, 8.595], [4.124, 2.274, 7.198], [1.896, 9.307, 11.974], [9.264, 4.665, 5.673], [8.651, 8.892, 9.784], [5.684, 2.677, 5.166], [4.843, 10.05, 9.251], [3.839, 4.066, 10.833], [8.194, 0.881, 10.041], [8.797, 4.752, 7.228], [7.432, 8.404, 12.132], [0.987, 5.718, 9.379], [2.145, 7.383, 7.658], [10.11, 0.345, 8.35], [6.448, 5.383, 10.269], [10.004, 8.31, 12.271], [3.606, 3.58, 9.328], [0.971, 0.713, 7.587], [4.201, 2.12, 5.592], [4.209, 0.537, 5.23], [8.827, 8.846, 5.683], [4.473, 2.883, 11.714], [8.701, 10.3, 8.949], [0.707, 1.694, 6.304], [6.186, 9.282, 5.662], [2.077, 8.446, 6.425], [9.853, 7.606, 5.993], [4.667, 9.713, 6.051], [5.004, 1.397, 11.418], [4.268, 8.219, 12.474], [7.524, 4.757, 11.313], [6.6, 4.616, 8.839], [0.854, 7.152, 8.622], [8.878, 3.9, 11.032], [7.365, 2.613, 7.297], [4.924, 5.276, 10.8], [4.688, 10.034, 7.639], [3.624, 9.306, 10.028], [1.407, 6.707, 11.804], [0.754, 8.252, 9.823], [0.782, 10.209, 15.411], [10.065, 7.369, 7.619], [2.804, 2.816, 5.019], [7.881, 3.848, 8.215], [4.956, 1.086, 9.806], [8.071, 1.185, 11.634], [1.689, 9.894, 7.03], [1.978, 3.761, 7.296], [10.225, 4.681, 11.413], [6.871, 6.903, 10.02], [3.549, 8.567, 5.75], [7.71, 10.076, 7.686], [3.485, 9.375, 11.672], [1.118, 5.361, 10.977], [2.926, 2.761, 8.165], [8.186, 3.61, 5.0], [1.425, 3.113, 5.911], [6.146, 9.341, 9.894], [8.744, 9.021, 12.952], [8.786, 0.088, 12.56], [7.275, 8.37, 10.492], [8.817, 2.578, 11.945], [6.503, 1.277, 12.014], [0.869, 8.187, 11.454], [9.304, 6.249, 5.257], [7.235, 2.443, 5.675], [7.643, 9.903, 6.076], [7.726, 0.898, 5.384], [8.861, 3.486, 9.454], [2.371, 4.43, 11.371], [0.268, 4.088, 5.34], [0.856, 7.983, 5.442], [8.157, 4.889, 24.947], [1.038, 3.193, 19.26], [1.613, 3.136, 24.571], [6.7, 1.261, 21.051], [8.155, 1.389, 24.943], [0.141, 10.137, 23.186], [9.528, 8.386, 23.472], [1.417, 4.994, 20.962], [6.352, 9.926, 19.208], [0.139, 3.138, 23.184], [2.447, 6.719, 17.273], [6.681, 4.966, 21.09], [9.043, 3.093, 19.373], [2.864, 10.144, 22.988], [8.64, 5.304, 15.274], [1.614, 10.137, 24.573], [1.614, 6.635, 24.567], [6.864, 6.636, 24.575], [3.972, 1.418, 21.335], [10.336, 4.952, 19.523], [4.28, 8.389, 23.47], [2.462, 3.194, 20.89], [2.908, 8.389, 24.939], [10.329, 8.434, 19.486], [7.744, 6.707, 20.911], [1.072, 6.644, 18.901], [6.86, 3.136, 24.572], [6.721, 8.354, 21.247], [2.589, 6.72, 20.839], [9.44, 10.282, 16.036], [0.465, 1.388, 24.999], [5.836, 9.555, 14.4], [2.908, 4.886, 24.938], [9.527, 1.387, 23.472], [7.736, 3.135, 20.915], [5.716, 8.39, 25.0], [5.39, 3.136, 23.182], [1.44, 1.421, 21.065], [9.708, 4.882, 17.556], [7.371, 10.278, 16.778], [5.188, 4.882, 19.641], [2.866, 6.638, 22.984], [7.355, 7.368, 16.756], [5.392, 6.638, 23.185], [4.275, 1.386, 23.472], [0.467, 4.89, 24.997], [3.092, 8.049, 15.258], [8.115, 10.137, 22.989], [6.863, 10.137, 24.572], [9.526, 4.887, 23.472], [8.158, 8.387, 24.945], [5.166, 1.327, 19.672], [0.467, 8.384, 24.998], [7.732, 10.006, 20.962], [2.621, 10.081, 20.837], [3.978, 4.884, 21.307], [5.037, 4.474, 17.485], [9.236, 1.446, 21.342], [9.215, 4.882, 21.266], [8.114, 6.637, 22.989], [0.142, 6.636, 23.178], [5.715, 4.887, 24.997], [9.898, 1.331, 17.371], [4.609, 7.162, 17.035], [4.279, 4.887, 23.468], [5.714, 1.386, 24.998], [2.861, 3.132, 22.985], [2.906, 1.388, 24.948], [2.466, 1.804, 16.976], [8.111, 3.14, 22.988], [3.829, 8.368, 21.345], [5.394, 10.138, 23.179], [5.138, 1.626, 17.581], [4.934, 6.08, 14.368], [0.595, 6.751, 16.142], [3.726, 3.2, 17.026], [0.27, 3.304, 15.344], [9.056, 10.15, 19.447], [3.837, 10.269, 19.298], [4.046, 0.326, 12.132], [5.501, 8.38, 18.25], [10.373, 1.411, 19.459], [6.248, 3.134, 19.522], [3.474, 0.442, 14.841], [9.178, 6.844, 16.418], [8.403, 1.338, 15.092], [9.734, 8.698, 17.377], [5.343, 2.378, 15.109], [9.281, 8.391, 21.309], [6.246, 6.702, 19.269], [1.379, 8.367, 20.83], [2.688, 10.006, 16.167], [6.341, 1.034, 15.849], [2.504, 4.796, 16.744], [9.188, 3.279, 16.149], [4.852, 9.64, 16.779], [3.593, 6.354, 19.127], [7.486, 3.016, 16.806], [8.781, 8.829, 14.566], [1.041, 10.271, 19.263], [3.751, 3.123, 19.334], [5.084, 7.856, 14.438], [9.061, 6.751, 19.338], [2.205, 8.778, 17.587]]}, "structure_after_r2SCAN": {"cell_angstrom": [10.5, 10.5, 30.0], "elements": "O O O Si O O Si Si O O O O O O Si O O Si Si O O O Si O O Si Si Si Si O O O Si Si O O O O O O O O O Si O Si O O O O O O Si Si Si O Si O Si O Si O O Si O Si Si O O O O O O O Hf O O O Hf O O O Hf O O O O Hf Hf Hf O Hf Hf Hf O Hf Hf O Hf O Hf Hf O O O Hf Hf O O O O O Hf O O O Hf O O O Hf Hf O Hf O Hf Hf O O O O O O O O O Hf O O O O O O O O O O U O O O O U U O O U O O O O O O U U O U O O O O O O U O O", "tags": "00101011101100111000011000001111010101111000110011001100011111110000110021212221121112122211212111211121221221111212221222212111111222112222121211111111111111111111111111111111", "positions_angstrom": [[1.993, 1.491, 8.595], [4.124, 2.274, 7.198], [1.794, 9.398, 11.906], [9.264, 4.665, 5.673], [8.621, 8.94, 9.763], [5.684, 2.677, 5.166], [4.779, 10.079, 9.233], [3.822, 4.109, 10.829], [8.149, 0.965, 9.969], [8.797, 4.752, 7.228], [7.324, 8.417, 11.989], [0.988, 5.731, 9.4], [2.145, 7.383, 7.658], [10.11, 0.345, 8.35], [6.424, 5.426, 10.202], [9.92, 8.329, 12.228], [3.564, 3.586, 9.344], [0.971, 0.713, 7.587], [4.201, 2.12, 5.592], [4.209, 0.537, 5.23], [8.827, 8.846, 5.683], [4.437, 2.915, 11.709], [8.688, 10.346, 8.932], [0.707, 1.694, 6.304], [6.186, 9.282, 5.662], [2.077, 8.446, 6.425], [9.853, 7.606, 5.993], [4.667, 9.713, 6.051], [4.928, 1.422, 11.372], [4.085, 8.22, 12.462], [7.527, 4.877, 11.261], [6.577, 4.59, 8.818], [0.854, 7.152, 8.622], [8.856, 3.972, 11.023], [7.365, 2.613, 7.297], [4.915, 5.309, 10.761], [4.688, 10.034, 7.639], [3.572, 9.317, 10.002], [1.35, 6.762, 11.821], [0.717, 8.263, 9.802], [0.209, 10.536, 15.188], [10.065, 7.369, 7.619], [2.804, 2.816, 5.019], [7.881, 3.848, 8.215], [4.861, 1.118, 9.77], [8.0, 1.252, 11.556], [1.689, 9.894, 7.03], [1.978, 3.761, 7.296], [10.217, 4.705, 11.437], [6.817, 6.936, 9.849], [3.549, 8.567, 5.75], [7.71, 10.076, 7.686], [3.39, 9.407, 11.632], [1.105, 5.401, 11.003], [2.926, 2.761, 8.165], [8.186, 3.61, 5.0], [1.425, 3.113, 5.911], [6.099, 9.399, 9.839], [8.61, 9.06, 12.758], [8.752, 0.124, 12.411], [7.209, 8.391, 10.362], [8.709, 2.648, 11.927], [6.434, 1.285, 11.944], [0.8, 8.227, 11.429], [9.304, 6.249, 5.257], [7.235, 2.443, 5.675], [7.643, 9.903, 6.076], [7.726, 0.898, 5.384], [8.867, 3.531, 9.459], [2.377, 4.503, 11.405], [0.268, 4.088, 5.34], [0.856, 7.983, 5.442], [7.132, 5.283, 24.499], [0.19, 3.541, 18.827], [0.588, 3.53, 24.123], [5.734, 1.727, 20.736], [7.13, 1.784, 24.494], [-0.884, 10.531, 22.737], [8.503, 8.78, 23.024], [0.454, 5.337, 20.554], [5.485, 10.562, 18.839], [-0.886, 3.532, 22.735], [1.75, 7.102, 16.832], [5.714, 5.328, 20.732], [8.191, 3.477, 18.951], [1.839, 10.538, 22.539], [8.188, 5.505, 14.679], [0.588, 10.531, 24.125], [0.589, 7.03, 24.118], [5.839, 7.03, 24.126], [2.981, 1.829, 20.867], [9.451, 5.31, 19.066], [3.254, 8.783, 23.021], [1.585, 3.584, 20.414], [1.883, 8.783, 24.491], [9.425, 8.784, 19.065], [6.831, 7.05, 20.426], [0.252, 7.004, 18.549], [5.835, 3.53, 24.123], [5.661, 8.758, 20.49], [1.574, 7.064, 20.394], [8.833, 10.547, 15.712], [-0.56, 1.782, 24.551], [5.331, 9.589, 14.41], [1.883, 5.28, 24.489], [8.502, 1.781, 23.023], [6.834, 3.545, 20.48], [4.691, 8.785, 24.551], [4.364, 3.53, 22.733], [0.462, 1.814, 20.652], [8.982, 5.186, 17.05], [6.751, 10.654, 16.517], [4.316, 5.261, 19.224], [1.841, 7.032, 22.535], [6.656, 7.404, 15.835], [4.367, 7.033, 22.736], [3.25, 1.78, 23.023], [-0.558, 5.284, 24.549], [2.46, 8.311, 15.138], [7.09, 10.531, 22.54], [5.838, 10.531, 24.123], [8.5, 5.281, 23.024], [7.133, 8.781, 24.497], [4.313, 1.777, 19.264], [-0.558, 8.778, 24.55], [6.801, 10.468, 20.474], [1.638, 10.479, 20.412], [2.999, 5.24, 20.858], [4.292, 4.863, 17.054], [8.257, 1.82, 20.894], [8.247, 5.271, 20.81], [7.089, 7.031, 22.541], [-0.883, 7.03, 22.729], [4.69, 5.281, 24.548], [9.201, 1.69, 16.955], [3.933, 7.558, 16.924], [3.254, 5.281, 23.019], [4.688, 1.78, 24.55], [1.836, 3.527, 22.536], [1.881, 1.783, 24.499], [1.76, 2.222, 16.512], [7.086, 3.535, 22.539], [2.917, 8.76, 20.795], [4.369, 10.532, 22.73], [4.377, 2.0, 17.134], [4.195, 6.168, 14.429], [-0.05, 7.109, 15.72], [3.032, 3.585, 16.519], [-0.357, 3.473, 14.829], [8.21, 10.554, 19.022], [2.958, 10.66, 18.912], [3.995, 0.337, 12.099], [4.358, 8.793, 18.44], [9.497, 1.803, 19.06], [5.406, 3.532, 19.066], [2.971, 0.678, 14.631], [8.538, 7.066, 15.903], [7.753, 1.502, 14.662], [8.964, 8.968, 17.024], [4.784, 2.59, 14.644], [8.213, 8.774, 20.853], [5.47, 6.942, 18.826], [0.409, 8.759, 20.491], [2.098, 10.339, 15.97], [5.702, 1.285, 15.506], [1.747, 5.138, 16.443], [8.542, 3.521, 15.583], [4.148, 9.936, 16.741], [2.78, 6.817, 18.808], [6.835, 3.27, 16.28], [8.452, 8.93, 14.366], [0.194, 10.643, 18.855], [2.891, 3.528, 18.831], [4.616, 7.891, 14.522], [8.231, 7.072, 18.909], [1.519, 9.097, 17.389]]}, "run_times": ["melt and quench of 2 cells with the learned potential PET-MAD, 64 runs (176 atoms): 2,322 to 5,152 s each on 4 vCPUs (AMD EPYC, Intel Xeon).", "r²SCAN relaxation, 127 runs (176 atoms): 468 to 9,899 s each on 16 vCPUs (AMD EPYC, Intel Xeon).", "HSE06 single point, 4 runs (176 atoms): 691 to 1,403 s each on 16 vCPUs (AMD EPYC, Intel Xeon)."]}